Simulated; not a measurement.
{"formula": "SrAl2O4", "space_group": "P2_1", "property": "spontaneous polarisation and its reversal", "method": {"name": "r²SCAN, by the Berry phase along a path from a relaxed non-polar structure, at 0 K", "program": "The DFT code, with our own scripts for that structure, the path, the branch and the barrier", "known_error": "In our tests on 22 ferroelectric phases, the polarisation at 0 K was typically 28% from the one measured at finite temperature and usually too high, by half or more in all five with barriers under 5 meV per atom. At worst it was 6.6 times the measured one in SrBi₂Ta₂O₉ and 3.5 times in Sn₂P₂S₆, or 1.9 and 2.3 times other published values, which we took up only after seeing those misses. No measurement tests the barrier or the field."}, "notes": ["The polarisation is the change from the reference, a non-polar structure halfway to the reversed crystal, on the one branch that the Berry phase follows over 7 points of a path from there to the crystal, which are interpolated and not relaxed. It is the charge that this route carries, and one that moves other atoms, or turns whole molecules, can give another size or the opposite sign.", "The reference was relaxed with its symmetry held, and is given with its own axes, origin and order of sites.", "The reference is the top of the path. Another route could be easier.", "The ideal field comes from the path's steepest slope of the energy against the polarisation, with the whole crystal turning over at once. Real crystals switch at far lower fields, by moving the walls between domains, if they don't break down first.", "The remaining notes are on the crystal's structure and ground state.", "The gap in r²SCAN is typically 20 to 30% too narrow, by our tests."], "structure": {"cell": {"a": 5.163, "b": 8.809, "c": 8.446, "beta": 93.5}, "sites": [["Sr", "2a", 0.1991, 0, 0.0302], ["Sr", "2a", 0.2515, 0.993, 0.4898], ["Al", "2a", 0.2001, 0.3229, 0.3199], ["Al", "2a", 0.2224, 0.3247, 0.7081], ["Al", "2a", 0.2711, 0.6547, 0.2001], ["Al", "2a", 0.2882, 0.6619, 0.8099], ["O", "2a", 0.0626, 0.1983, 0.8284], ["O", "2a", 0.0977, 0.8275, 0.7941], ["O", "2a", 0.1015, 0.5092, 0.7323], ["O", "2a", 0.1182, 0.275, 0.513], ["O", "2a", 0.344, 0.5027, 0.3283], ["O", "2a", 0.3537, 0.6064, 0.0082], ["O", "2a", 0.4085, 0.1769, 0.2686], ["O", "2a", 0.4367, 0.8218, 0.264]], "relaxed_in": "r²SCAN", "starting_structure": "a measured one from the Crystallography Open Database"}, "values": {"spontaneous_polarisation_μC_per_cm2": 3.8, "switching_barrier_upper_bound_meV_per_atom": 9.9, "polar_well_depth_upper_bound_meV_per_atom": 9.9, "ideal_switching_field_upper_bound_MV_per_cm": 67.4, "its_components_along_the_axes_μC_per_cm2": {"b": 3.8}, "quanta_between_branches_μC_per_cm2": {"b": 36.8}, "shifts_along_the_polarisation_Å": {"Sr1": 0.14, "Sr2": -0.02, "Al1": 0.01, "Al2": 0.03, "Al3": -0.03, "Al4": 0.04, "O1": 0.31, "O2": 0.19, "O3": 0.17, "O4": -0.36, "O5": 0.12, "O6": -0.5, "O7": 0.03, "O8": 0.05}, "reference_band_gap_eV": 4.82, "reference_energy_above_the_crystal_meV_per_atom": 9.9, "reference_structure": {"space_group": "P2_12_12_1", "cell": {"a": 5.124, "b": 8.465, "c": 8.882}, "sites": [["Sr", "4a", 0.0055, 0.0047, 0.2558], ["Al", "4a", 0.0013, 0.6887, 0.918], ["Al", "4a", 0.0379, 0.2971, 0.9181], ["O", "4a", 0.1276, 0.4967, 0.9236], ["O", "4a", 0.1703, 0.2229, 0.7499], ["O", "4a", 0.1948, 0.2159, 0.0768], ["O", "4a", 0.2247, 0.1902, 0.4338]]}}, "ground_state": {"method": "r²SCAN", "program": "dft", "energy_above_hull_meV_per_atom": 0, "magnetic_order": "none"}, "notes_on_the_results": {"notes": ["The shifts of the crystal's sites run from the reference to the crystal, and are measured from the mean of the O atoms. The largest shift in any direction is 0.61 Å, of O.", "The path has a gap at every point that was calculated.", "Another reference, in space group C222_1, lies 44.3 meV per atom above the crystal. Its unrelaxed path's barrier is 44.3 meV per atom. It gives the same polarisation.", "Of five possible references that were found, DFT was given only the two that a learned potential, PET-OMat, chose after relaxing each itself. No value here is the potential's."]}, "run_times": {"this_property": ["The learned potential PET-OMat, screening of polarisation-switching paths (28 atoms, 5 paths): 38 s on 4 vCPUs (Intel Xeon).", "r²SCAN relaxation, 4 runs (28 atoms): from 39 s to 57 s (both of those: 24 k-points, 8 steps) on 16 vCPUs, summing to 3.1 min.", "r²SCAN single point (28 atoms, 90 k-points): 14 s on 16 vCPUs (Intel Xeon).", "r²SCAN single point (14 atoms, 180 k-points): 23 s on 4 vCPUs (Intel Xeon).", "r²SCAN single point with band energies (28 atoms, 24 k-points, bands at 55 k-points): 35 s on 16 vCPUs (AMD EPYC).", "r²SCAN single point with band energies, 5 runs: from 8 s (14 atoms, 48 k-points, bands at 19 k-points) to 16 s (28 atoms, 24 k-points, bands at 7 k-points) on 4 vCPUs (AMD EPYC), summing to 63 s.", "r²SCAN single point with Berry-phase polarisation, 13 runs (28 atoms, 45 k-points): 66 s to 2.5 min each on 4 vCPUs, summing to 23 min.", "Together these used 2.7 vCPU-hours."]}}